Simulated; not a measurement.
{"series": "Knocking atoms off Si(100)-(2×1), with one H on each dimer atom, then modified (added HF: 6 in the cell, or 5.1 per nm²), along the normal", "what_changes": "the kicked atoms", "about": "These values are gathered from the members' own records, and the series may have further members that aren't given here. A pair of members is compared in the methods that have both. The methods disagree on it if two put it in opposite orders, each by more than any stated margin, and it's otherwise too close to tell if one is within that margin. Signs are counted likewise. A percentage is null where the mean size is within the margin. Agreement between methods doesn't show that they're right.", "quantities": [{"quantity": "the least kick that takes it off, in eV", "methods_and_checks": ["Molecular dynamics in r²SCAN in VASP, on few k-points, with each threshold found to within 3%. Where surfaces are compared, each has one site, chosen for its few bonds to the host, and beside a foreign atom if any is. It needn't be the easiest site. A group's atoms all get the same velocity, and the threshold for a recoil of just one of them could be quite different. A sample was searched again in other functionals. Three thresholds in r²SCAN were checked against electron-beam damage. A threshold's largest part is the energy to free an atom, which was checked by 24 elements' cohesive energies, without zero-point or spin–orbit terms. In r²SCAN those are a mean of 0.36 eV (6%) off, and the differences between elements 0.51 eV (25%), of which 94% have the right sign. The three thresholds meet the marks that were set beforehand, but those differences miss theirs, of 20%, so a comparison between elemental solids is rough."], "members": [{"member": "F from atom 87, with 1 bond to Si", "note": "F₃Si leaves. Its own record lists doubts.", "r²SCAN": 7.79, "PBEsol": 8.97, "RPBE": 6.54}, {"member": "H from atom 91, with 1 bond to Si", "r²SCAN": 4.23}, {"member": "SiF₃ from atom 86, with 1 bond to Si", "r²SCAN": 5.25, "PBEsol": 5.18, "RPBE": 4.18}], "agreement": {"margin": 0.3, "all methods": {"on_each_member's_sign": {"agree": 2, "disagree": 0}, "on_each_pair's_order": {"agree": 1, "disagree": 0}}, "PBEsol against r²SCAN": {"on_each_member's_sign": {"agree": 2, "disagree": 0}, "on_each_pair's_order": {"agree": 1, "disagree": 0}, "mean_difference": 0.555, "mean_absolute_difference_as_percent_of_the_mean_size": 9.6, "mean_absolute_difference_in_changes_between_members_as_percent_of_their_mean_size": 49.2}, "RPBE against r²SCAN": {"on_each_member's_sign": {"agree": 2, "disagree": 0}, "on_each_pair's_order": {"agree": 1, "disagree": 0}, "mean_difference": -1.16, "mean_absolute_difference_as_percent_of_the_mean_size": 17.8, "mean_absolute_difference_in_changes_between_members_as_percent_of_their_mean_size": 7.1}}}, {"quantity": "the frozen removal energy, in eV", "methods_and_checks": ["In VASP, on few k-points. The energy to take the kicked atoms far away with every atom frozen, theirs and the slab's, as single points on the r²SCAN structure. The slab and the free atoms are each neutral, and each the lowest that a few starting spins led to. The other methods start from r²SCAN's electronic states, and only rVV10 has long-range dispersion. Nothing relaxes, so it's more than a desorption energy. It can't be measured."], "members": [{"member": "F from atom 87, with 1 bond to Si", "note": "Its own record lists doubts.", "r²SCAN": 6.75, "r²SCAN+rVV10": 6.79, "PBEsol": 7.05, "RPBE": 6.43, "HSE06": 6.61}, {"member": "H from atom 91, with 1 bond to Si", "r²SCAN": 3.85, "r²SCAN+rVV10": 3.86, "PBEsol": 3.87, "RPBE": 3.71, "HSE06": 3.83}, {"member": "SiF₃ from atom 86, with 1 bond to Si", "r²SCAN": 3.24, "r²SCAN+rVV10": 3.45, "PBEsol": 3.32, "RPBE": 2.82, "HSE06": 3.21}], "agreement": {"margin": 0.1, "all methods": {"on_each_member's_sign": {"agree": 3, "disagree": 0}, "on_each_pair's_order": {"agree": 3, "disagree": 0}}, "r²SCAN+rVV10 against r²SCAN": {"on_each_member's_sign": {"agree": 3, "disagree": 0}, "on_each_pair's_order": {"agree": 3, "disagree": 0}, "mean_difference": 0.0867, "mean_absolute_difference_as_percent_of_the_mean_size": 1.9, "mean_absolute_difference_in_changes_between_members_as_percent_of_their_mean_size": 5.7}, "PBEsol against r²SCAN": {"on_each_member's_sign": {"agree": 3, "disagree": 0}, "on_each_pair's_order": {"agree": 3, "disagree": 0}, "mean_difference": 0.133, "mean_absolute_difference_as_percent_of_the_mean_size": 2.9, "mean_absolute_difference_in_changes_between_members_as_percent_of_their_mean_size": 8.0}, "RPBE against r²SCAN": {"on_each_member's_sign": {"agree": 3, "disagree": 0}, "on_each_pair's_order": {"agree": 3, "disagree": 0}, "mean_difference": -0.293, "mean_absolute_difference_as_percent_of_the_mean_size": 6.4, "mean_absolute_difference_in_changes_between_members_as_percent_of_their_mean_size": 8.0}, "HSE06 against r²SCAN": {"on_each_member's_sign": {"agree": 3, "disagree": 0}, "on_each_pair's_order": {"agree": 3, "disagree": 0}, "mean_difference": -0.0633, "mean_absolute_difference_as_percent_of_the_mean_size": 1.4, "mean_absolute_difference_in_changes_between_members_as_percent_of_their_mean_size": 3.4}}}]}